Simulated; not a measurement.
{"material": "amorphous SiO₂/largely crystalline HfO₂ with an oxide layer of 75% Be and 25% In", "family": "dipole layers between amorphous silica and largely crystalline hafnia", "design": {"dopant": "In", "codopant": "Be", "share": 75}, "added_cations_1e14_per_cm2": {"Be": 5.44, "In": 1.81}, "method": "Learned potentials made this structure. NEP89 quenched the two films, and PET-MAD relaxed them, and then, with every mass set to 25 u, melted the middle of the stack at 5000 K, held it at 3200 K for 4.5 ps, cooled it to 1400 K in 9 ps and then to 100 K, and relaxed it. r²SCAN at 500 eV (PAW, Γ point, dipole correction) then relaxed it for up to 12 steps, towards 0.12 eV/Å. Atoms tagged 0 stayed where the potentials put them, and those tagged 2 moved as one body. The undoped stacks' and crystalline oxides' values were calculated beforehand in the DFT code, with the same PAW files. A threshold shift is the vacuum step of a blank, which is the same stack with a layer of HfO₂, less this stack's.", "check_against_measurements": "This method missed its check: for six elements, differences between mean shifts were 0.32 V off, where 0.25 was allowed and predicting no change gives 0.44. That supports a large change's direction, and not its size. The other quantities are unchecked. No measured shift was compared for Be. No measured shift was compared for In.", "limits": "There is no silicon channel, gate metal or fixed charge, and the layer was put at the interface by hand. The potentials have no explicit long-range electrostatics. PET-MAD's energies favour large dipoles more than r²SCAN's do, so it probably exaggerates differences between layers. The slab's free faces can set its gap. The melt's height is fixed by an assumed volume for each oxide, which the added thickness mostly repeats.", "note": "This is one small glass. Its step scatters from glass to glass by 0.6 to 1.2 V, depending on the layer, so only the mean of many is a prediction. A state's shares are as the DFT code divides it among the atoms, and another division would give other shares.", "zero_of_the_shifts": "The blank only adds HfO₂ to HfO₂, which should shift nothing, yet its vacuum step lies 0.26 ± 0.05 V from that of the stack with no layer, for an unknown cause. So the zero of these shifts is unsure by about that much, and those from the blank were mostly more negative than the measured ones.", "threshold_shift_of_all_cells_V": {"mean": 0.143, "standard_error": 0.076, "cells": 128, "mean_from_the_stack_with_no_layer": 0.407}, "r2SCAN": {"vacuum_step_hafnia_less_silica_eV": -2.864, "slab_gap_eV": 2.28, "highest_filled_state_shares": {"O": 0.95, "Si": 0.03, "Hf": 0.0, "In": 0.0, "Be": 0.02}, "lowest_empty_state_shares": {"O": 0.42, "Si": 0.01, "Hf": 0.05, "In": 0.51, "Be": 0.01}, "threshold_shift_V": 1.694, "largest_force_left_eV_per_angstrom": 0.174, "dopants": {"Be": {"effective_coordination_number": 2.86, "oxygen_bond_angstrom": 1.541, "share_of_its_oxygens_on_Si": 0.75, "share_of_its_oxygens_on_Hf": 0.25}, "In": {"effective_coordination_number": 4.2, "oxygen_bond_angstrom": 2.148, "share_of_its_oxygens_on_Si": 0.56, "share_of_its_oxygens_on_Hf": 0.56}}, "Si_O_Si_bridges": 40, "oxygens_on_one_Si": 16, "O_O_bonds": 0}, "structure_from_the_learned_potentials": {"cell_angstrom": [10.5, 10.5, 28.0], "elements": "O O O O O Si Si O O O O O O O Si O O Si O O O Si Si Si Si O O Si O O O Si O Si O O O O O O O Si O O O Si O Si O O Si Si O O Si O Si O O Si Si O O O Si O Si O O Si O Si Hf Hf Hf Hf Hf O O O O Hf O O Hf O Hf Hf Hf O O O O Hf O Hf O O O O O O O O O O O O O O O Hf Hf O Hf O Hf O O O Hf O Hf O O O O Hf O Hf O Hf Hf Hf O O O O O O O O O Hf O O In Be O Be Be Be In Be O O O O O Be O", "tags": "11101111001111100001111010001011000001101101100001000001001011000110000121212121212221212211122211122221221121121221221211112211111121221221221111111111111111111", "positions_angstrom": [[3.198, 8.797, 13.041], [2.354, 8.12, 10.641], [2.373, 4.885, 10.03], [6.349, 4.383, 5.807], [6.959, 9.019, 9.291], [3.216, 7.65, 11.933], [0.314, 3.435, 15.206], [6.35, 5.287, 11.723], [3.03, 7.819, 6.159], [0.044, 4.913, 8.538], [10.299, 0.394, 9.906], [8.088, 3.315, 12.087], [7.077, 1.5, 17.406], [7.362, 7.75, 11.554], [4.151, 2.443, 12.083], [4.617, 9.996, 6.328], [5.6, 1.878, 5.813], [1.66, 4.864, 8.594], [2.139, 3.711, 7.562], [2.543, 6.208, 12.351], [4.748, 7.344, 11.434], [6.76, 4.094, 12.723], [2.504, 9.169, 9.439], [7.954, 4.515, 6.072], [6.172, 6.735, 11.044], [3.749, 8.804, 8.508], [10.024, 2.492, 7.493], [2.183, 3.877, 5.941], [6.68, 2.877, 9.859], [4.959, 3.397, 7.887], [9.906, 4.175, 14.06], [0.056, 1.833, 10.514], [3.728, 3.622, 5.511], [8.817, 10.15, 6.208], [9.662, 0.844, 5.476], [1.021, 2.878, 5.345], [1.15, 9.013, 8.506], [3.757, 1.056, 12.741], [6.38, 6.522, 9.429], [2.187, 6.271, 7.999], [1.852, 3.733, 15.469], [2.084, 4.804, 11.63], [5.723, 0.973, 8.286], [9.371, 8.602, 10.038], [2.709, 0.149, 9.92], [6.803, 7.678, 8.358], [1.872, 5.429, 5.532], [10.202, 9.527, 8.99], [5.679, 7.827, 7.189], [3.061, 3.625, 12.234], [5.149, 3.364, 6.259], [10.038, 2.383, 5.865], [9.385, 9.998, 7.709], [8.171, 4.303, 7.687], [5.798, 0.552, 6.704], [4.22, 2.251, 10.308], [9.48, 3.697, 8.435], [8.848, 3.365, 5.325], [1.448, 2.425, 10.074], [4.233, 8.568, 6.994], [7.894, 9.011, 10.652], [9.314, 2.906, 9.867], [7.244, 10.468, 6.324], [8.555, 5.945, 5.555], [9.135, 7.288, 6.274], [0.279, 1.828, 14.818], [5.411, 2.37, 9.085], [8.223, 7.359, 7.633], [0.26, 7.228, 6.452], [1.817, 6.752, 6.487], [8.934, 8.699, 5.473], [10.32, 0.405, 15.403], [0.921, 1.283, 22.238], [5.345, 4.791, 18.599], [3.516, 3.034, 21.154], [10.267, 8.304, 18.598], [8.764, 6.534, 21.13], [3.798, 2.982, 18.985], [2.399, 4.782, 20.858], [4.029, 4.858, 16.989], [7.644, 4.784, 20.846], [2.905, 3.104, 17.103], [4.887, 3.038, 22.627], [7.329, 10.028, 22.664], [6.181, 1.282, 22.25], [9.055, 10.052, 19.05], [3.517, 6.535, 21.151], [7.922, 2.944, 16.408], [8.762, 10.033, 21.129], [2.073, 3.031, 22.675], [6.236, 10.455, 15.462], [0.983, 6.709, 18.679], [9.017, 8.431, 16.957], [6.181, 4.783, 22.247], [10.131, 3.033, 22.605], [0.925, 4.781, 22.24], [1.058, 9.774, 18.418], [4.297, 1.451, 16.866], [1.587, 1.55, 17.512], [4.926, 1.29, 20.668], [4.926, 8.284, 20.667], [7.33, 6.534, 22.661], [2.072, 6.534, 22.667], [3.78, 10.14, 18.903], [7.645, 8.283, 20.843], [10.173, 1.287, 20.649], [6.328, 3.156, 19.04], [0.967, 9.82, 15.777], [10.174, 8.287, 20.651], [9.406, 0.785, 16.737], [3.512, 10.413, 15.158], [6.183, 8.281, 22.245], [7.426, 10.01, 16.899], [7.329, 3.035, 22.663], [0.925, 8.284, 22.238], [3.792, 6.516, 19.052], [3.514, 10.037, 21.15], [4.885, 10.037, 22.622], [6.307, 6.566, 18.704], [2.07, 10.034, 22.671], [2.688, 10.203, 17.049], [3.429, 8.242, 17.165], [5.403, 1.425, 18.659], [6.267, 9.968, 18.57], [10.132, 6.535, 22.605], [4.885, 6.535, 22.627], [9.444, 2.955, 18.937], [5.028, 8.27, 18.492], [9.864, 3.793, 16.553], [2.511, 6.357, 17.359], [5.574, 2.977, 12.7], [10.318, 4.771, 18.534], [8.762, 3.034, 21.131], [10.384, 1.065, 18.569], [2.398, 1.286, 20.855], [10.174, 4.782, 20.652], [7.947, 2.086, 14.705], [2.4, 8.287, 20.857], [4.924, 4.788, 20.668], [1.222, 6.843, 15.963], [10.129, 10.039, 22.604], [7.645, 1.283, 20.852], [8.974, 6.395, 18.726], [7.659, 6.66, 17.08], [0.534, 4.489, 11.835], [7.039, 4.715, 16.946], [10.267, 7.998, 15.207], [2.715, 1.598, 9.982], [9.395, 9.993, 14.39], [8.679, 5.201, 14.388], [3.45, 10.216, 13.549], [4.853, 0.511, 15.586], [8.439, 1.01, 13.037], [7.912, 2.988, 10.603], [8.797, 6.477, 15.251], [7.837, 10.391, 11.481], [7.268, 4.695, 14.116], [6.378, 8.147, 16.818], [10.17, 1.962, 12.099], [10.052, 3.59, 12.525], [1.65, 4.412, 18.043]]}, "structure_after_r2SCAN": {"cell_angstrom": [10.5, 10.5, 28.0], "elements": "O O O O O Si Si O O O O O O O Si O O Si O O O Si Si Si Si O O Si O O O Si O Si O O O O O O O Si O O O Si O Si O O Si Si O O Si O Si O O Si Si O O O Si O Si O O Si O Si Hf Hf Hf Hf Hf O O O O Hf O O Hf O Hf Hf Hf O O O O Hf O Hf O O O O O O O O O O O O O O O Hf Hf O Hf O Hf O O O Hf O Hf O O O O Hf O Hf O Hf Hf Hf O O O O O O O O O Hf O O In Be O Be Be Be In Be O O O O O Be O", "tags": "11101111001111100001111010001011000001101101100001000001001011000110000121212121212221212211122211122221221121121221221211112211111121221221221111111111111111111", "positions_angstrom": [[3.1, 8.683, 12.902], [2.332, 7.902, 10.533], [2.404, 4.825, 10.013], [6.349, 4.383, 5.807], [6.957, 9.011, 9.304], [3.184, 7.491, 11.845], [0.57, 3.141, 15.04], [6.397, 5.196, 11.618], [3.03, 7.819, 6.159], [0.044, 4.913, 8.538], [10.283, 0.378, 9.883], [8.09, 3.161, 12.083], [7.51, 0.874, 17.292], [7.335, 7.704, 11.527], [4.19, 2.38, 12.044], [4.617, 9.996, 6.328], [5.6, 1.878, 5.813], [1.66, 4.864, 8.594], [2.139, 3.711, 7.562], [2.503, 6.083, 12.353], [4.729, 7.199, 11.419], [6.797, 4.042, 12.657], [2.493, 9.083, 9.452], [7.954, 4.515, 6.072], [6.18, 6.664, 11.003], [3.749, 8.804, 8.508], [10.024, 2.492, 7.493], [2.183, 3.877, 5.941], [6.7, 2.852, 9.846], [4.959, 3.397, 7.887], [10.076, 3.886, 13.984], [0.082, 1.792, 10.494], [3.728, 3.622, 5.511], [8.817, 10.15, 6.208], [9.662, 0.844, 5.476], [1.021, 2.878, 5.345], [1.15, 9.013, 8.506], [3.856, 0.962, 12.682], [6.37, 6.5, 9.391], [2.187, 6.271, 7.999], [2.134, 3.415, 15.28], [2.073, 4.684, 11.594], [5.723, 0.973, 8.286], [9.376, 8.592, 10.047], [2.694, 0.004, 10.107], [6.803, 7.678, 8.358], [1.872, 5.429, 5.532], [10.202, 9.527, 8.99], [5.679, 7.827, 7.189], [3.043, 3.505, 12.216], [5.149, 3.364, 6.259], [10.038, 2.383, 5.865], [9.385, 9.998, 7.709], [8.171, 4.303, 7.687], [5.798, 0.552, 6.704], [4.242, 2.177, 10.293], [9.48, 3.697, 8.435], [8.848, 3.365, 5.325], [1.498, 2.331, 10.062], [4.233, 8.568, 6.994], [7.893, 8.983, 10.663], [9.344, 2.885, 9.865], [7.244, 10.468, 6.324], [8.555, 5.945, 5.555], [9.135, 7.288, 6.274], [0.562, 1.544, 14.636], [5.426, 2.367, 9.07], [8.223, 7.359, 7.633], [0.26, 7.228, 6.452], [1.817, 6.752, 6.487], [8.934, 8.699, 5.473], [10.631, 0.109, 15.193], [1.377, 0.863, 21.968], [5.749, 4.427, 18.273], [3.972, 2.613, 20.883], [10.667, 7.879, 18.315], [9.22, 6.113, 20.86], [4.269, 2.6, 18.707], [2.855, 4.362, 20.588], [4.431, 4.477, 16.687], [8.1, 4.364, 20.576], [3.313, 2.724, 16.81], [5.343, 2.617, 22.357], [7.785, 9.607, 22.393], [6.637, 0.861, 21.98], [9.549, 9.615, 18.834], [3.973, 6.115, 20.881], [8.306, 2.599, 16.758], [9.218, 9.613, 20.859], [2.529, 2.61, 22.404], [6.625, 10.194, 15.033], [1.415, 6.281, 18.466], [9.402, 8.083, 16.716], [6.637, 4.363, 21.977], [10.587, 2.612, 22.335], [1.381, 4.36, 21.97], [1.482, 9.327, 18.088], [4.753, 1.114, 16.566], [2.05, 1.146, 17.28], [5.382, 0.869, 20.398], [5.382, 7.863, 20.396], [7.786, 6.113, 22.391], [2.528, 6.113, 22.397], [4.191, 9.773, 18.618], [8.101, 7.862, 20.572], [10.629, 0.866, 20.378], [6.822, 2.753, 18.486], [1.303, 9.51, 15.442], [10.63, 7.867, 20.38], [9.844, 0.448, 16.603], [3.875, 10.091, 14.921], [6.639, 7.86, 21.975], [7.796, 9.595, 16.448], [7.785, 2.614, 22.393], [1.381, 7.864, 21.968], [4.197, 6.083, 18.779], [3.97, 9.616, 20.88], [5.341, 9.616, 22.352], [6.702, 6.224, 18.453], [2.526, 9.614, 22.401], [3.071, 9.784, 16.756], [3.824, 7.837, 16.892], [5.79, 0.93, 18.355], [6.66, 9.469, 18.25], [10.588, 6.114, 22.334], [5.341, 6.114, 22.356], [9.766, 2.545, 18.662], [5.443, 7.858, 18.191], [10.254, 3.538, 16.448], [2.91, 5.959, 17.09], [5.578, 2.951, 12.696], [10.789, 4.426, 18.296], [9.218, 2.614, 20.86], [10.865, 0.618, 18.333], [2.854, 0.865, 20.585], [10.63, 4.361, 20.382], [8.241, 2.006, 14.911], [2.856, 7.867, 20.587], [5.38, 4.368, 20.397], [1.542, 6.547, 15.823], [10.585, 9.619, 22.334], [8.101, 0.862, 20.582], [9.398, 6.028, 18.489], [8.059, 6.332, 16.82], [0.513, 4.388, 11.745], [7.422, 4.436, 16.747], [10.644, 7.676, 14.904], [2.738, 1.463, 10.029], [9.517, 9.758, 14.338], [8.846, 4.896, 14.27], [3.566, 10.063, 13.341], [5.23, 0.222, 15.265], [8.425, 0.919, 13.15], [7.94, 2.879, 10.588], [9.169, 6.186, 15.043], [7.842, 10.339, 11.543], [7.383, 4.68, 13.985], [6.734, 7.756, 16.454], [10.186, 1.851, 12.077], [10.098, 3.423, 12.452], [2.11, 3.994, 17.848]]}, "run_times": ["melt and quench of 2 cells with the learned potential PET-MAD, 64 runs (161 atoms): 4,097 to 6,039 s each on 4 vCPUs (AMD EPYC).", "r²SCAN relaxation, 128 runs (161 atoms): 120 to 942 s each on 16 vCPUs (AMD EPYC, Intel Xeon).", "HSE06 single point, 4 runs (161 atoms): 430 to 622 s each on 16 vCPUs (AMD EPYC)."]}